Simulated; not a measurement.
{"formula": "Bi(SO4)F", "space_group": "C2/m", "property": "orbital make-up of the electronic states", "method": {"name": "r²SCAN, with Löwdin's projections of the states", "program": "our DFT code", "known_error": "In our tests on 61 crystals, our DFT code and VASP agreed within 0.05 eV on a centre and 1 point on a share nine times in ten, but another choice of orbitals often changes a share by 10 to 60% of itself, and typically moves a centre by 0.1 eV, or by 0.3 for an early metal's d and 0.7 for a metal's p."}, "notes": ["Our DFT code projects the states on free atoms' orbitals, made orthogonal by Löwdin's method, and our own script averages over energy, so counts and shares are approximate.", "A shell's centre is the mean energy of the middle 80% of its filled states, over all its element's atoms, and its marks are the means around their 10% and 90% points. Its count includes its share of the bonds, so a formally empty shell has one too.", "What a shell has below the lowest energy that is counted, as in the 2s bands of N, O and F, is left out, so its count can be short.", "Energies are from the valence-band top, and states are counted down to −12 eV, or −17 for Bi 6s. A shell may have gaps between its marks, so its centre is a mean and needn't be a level. Weight in a distant band can pull a mark far out, and the centre too.", "The shares of the highest filled and the lowest empty state are means over any states that are degenerate with them. Those within 0.3 eV can differ, since a flatter band nearby can outweigh that state.", "The rest of the states lies in shells that aren't named, such as most elements' outer s, or in no orbital, as between the atoms.", "These states are calculated without spin–orbit coupling, which would split Bi 6p.", "The remaining notes are on the crystal's structure and ground state.", "With spin–orbit coupling a gap in r²SCAN is usually too narrow, so it needn't be nearer the real one than the gap without."], "caution": "The crystal's structure or ground state is in some doubt; see the notes after the results.", "values": {"filled_shells": {"Bi 6s": {"electrons_per_atom": 1.9, "centre_eV": -7.59, "lower_mark_eV": -10.8, "upper_mark_eV": -1.2}, "Bi 6p": {"electrons_per_atom": 1.1, "centre_eV": -4.99, "lower_mark_eV": -8.4, "upper_mark_eV": -2.1}, "S 3p": {"electrons_per_atom": 1.2, "centre_eV": -6.05, "lower_mark_eV": -7.5, "upper_mark_eV": -3.2}, "O 2p": {"electrons_per_atom": 4.9, "centre_eV": -2.88, "lower_mark_eV": -7.3, "upper_mark_eV": -0.4}, "F 2p": {"electrons_per_atom": 5.6, "centre_eV": -2.89, "lower_mark_eV": -4.9, "upper_mark_eV": -1.8}}, "shares_within_0.3_eV_of_the_valence_band_top_percent": {"O 2p": 88, "Bi 6s": 5, "F 2p": 5, "Bi 6p": 1, "the rest": 1}, "shares_within_0.3_eV_of_the_conduction_band_bottom_percent": {"Bi 6p": 68, "S 3p": 4, "O 2p": 4, "F 2p": 1, "the rest": 22}, "shares_of_the_highest_filled_state_percent": {"O 2p": 80, "Bi 6s": 10, "F 2p": 8, "Bi 6p": 1, "the rest": 1}, "shares_of_the_lowest_empty_state_percent": {"Bi 6p": 69, "S 3p": 5, "O 2p": 2, "the rest": 23}}, "structure": {"cell": {"a": 9.209, "b": 7.071, "c": 6.586, "beta": 106.52}, "sites": [["Bi", "4i", 0.2072, 0, 0.1424], ["S", "4i", 0.3479, 0, 0.7253], ["O", "4i", 0.2408, 0, 0.5124], ["O", "4i", 0.4957, 0, 0.2784], ["O", "8j", 0.1849, 0.3339, 0.1517], ["F", "4i", 0.0233, 0, 0.8226]], "relaxed_in": "r²SCAN", "starting_structure": "a calculated one from the Alexandria database"}, "ground_state": {"method": "r²SCAN", "program": "our DFT code", "energy_above_hull_meV_per_atom": 12, "magnetic_order": "none"}, "notes_on_the_results": {"notes": ["The remaining notes are on the crystal's structure and ground state.", "Another structure of this formula, one built by analogy with a form of YSO₄F, in space group Pnma, lies 9 meV per atom below the crystal.", "Without spin–orbit coupling, a wide gap in r²SCAN of an oxide of Bi is typically within about 10% of the measured edge of absorption."]}, "run_times": {"this_property": ["Our DFT code, r²SCAN single point with density of states (14 atoms, 100 k-points, 900-point k-mesh for the density of states): 20 s on 16 vCPUs (AMD EPYC)."]}}